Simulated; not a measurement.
{"formula": "Rb2Hg3S4", "space_group": "Ibam", "property": "point defect", "of": {"defect": "Hg on Rb's site"}, "method": {"name": "r²SCAN+rVV10 supercell at one k-point, searched from several starting structures in PBEsol, corrected for its size, and set against HSE06's band edges", "program": "VASP 6.6.1, with our DFT code for the band edges and the permittivity, and pydefect 0.10.1 for the correction"}, "notes": ["Charges from +1 to −1 were calculated, in a supercell of 54 atoms whose images lie 11.3 Å apart. There, at one mean-value k-point, away from Γ, VASP relaxed twelve defect structures with PBEsol, and then, with r²SCAN+rVV10, the best at each charge that the defect held. A relaxation stops, often at its first step in the second functional, once it is predicted to gain under 4 meV more in the first or 8 meV in the second, and that gain is counted. One that runs out of steps may have up to 50 meV left. The size correction (after Kumagai and Oba) uses a static permittivity of 9 to 28 by axis.", "Only the nearest neighbours are listed, so longer bonds may be left out.", "The remaining notes are on the crystal's structure and ground state.", "The gap in r²SCAN+rVV10 is typically 20 to 30% too narrow, by our tests."], "caution": "Some of these results are doubtful; see the notes after them.", "values": {"stable_charges": null, "transition_levels": null, "formation_energy_with_fermi_level_at_valence_band_top_eV": null, "formation_energy_with_fermi_level_in_mid_gap_eV": null}, "structure": {"cell": {"a": 6.2, "b": 11.28, "c": 14.029}, "sites": [["Rb", "8j", 0.2379, 0.3797, 0], ["Hg", "4a", 0, 0, 0.25], ["Hg", "8g", 0, 0.3435, 0.25], ["S", "16k", 0.2256, 0.1316, 0.1354]], "relaxed_in": "r²SCAN+rVV10", "starting_structure": "a calculated one from the Open Quantum Materials Database"}, "ground_state": {"method": "r²SCAN+rVV10", "program": "our DFT code", "energy_above_hull_meV_per_atom": 0, "magnetic_order": "none"}, "notes_on_the_results": {"notes": ["The band edges are HSE06's, by our DFT code, 2.7 eV apart. Aligned by the mean electrostatic potential, HSE06's valence-band top lies 0.39 eV below r²SCAN+rVV10's, and its conduction-band bottom 0.24 eV above r²SCAN+rVV10's, whose gap is 2.11 eV with the supercell's settings. These values leave out spin–orbit coupling, which hardly changes the ground state's gap. Unless it is said below, a deep level stays put while those edges move, so its depth changes by that edge's shift.", "The defect's levels aren't settled, since at a charge of +1 the whole cell rearranged. Started from the same rearrangement, the perfect supercell gains nothing that matters in PBEsol, so the rearrangement is the defect's own, and reaches too far for this cell.", "The study goes on without counting those runs of the defect, so none of the numbers below is settled. As the Fermi level rises through the gap, the defect's charge goes from +1 to −1. (+1/−1) lies 1.06 eV above the valence-band top and 1.67 eV below the conduction-band bottom. It takes more than one electron at once (negative U), and there the charge 0 lies 0.20 eV higher with its hole self-trapped (and its self-interaction taken out).", "At a charge of +1, it has 4 S at 2.67 to 2.78 Å, 1 Rb at 3.20 Å and 2 Hg at 3.75 to 3.78 Å, where Rb had 8 S at 3.38 to 3.70 Å, 4 Hg at 3.83 to 4.10 Å and 1 Rb at 4.01 Å (of which 2 Hg are now 4.45 Å away and 4 S are now 4.21 to 4.76 Å away), and lies 1.4 Å off the site. At a charge of −1, it has 8 S at 3.45 to 3.93 Å, 3 Rb at 3.75 to 4.07 Å and 4 Hg at 3.75 to 4.02 Å, where Rb had 8 S at 3.38 to 3.70 Å, 4 Hg at 3.83 to 4.10 Å and 2 Rb at 4.01 to 4.26 Å.", "Formation energy, not settled: 0.72 eV with the Fermi level in mid-gap (−0.04 eV at the valence-band top and −0.64 eV at the conduction-band bottom), under the conditions of growth that favour the defect most, with chemical potentials, counted from the elements at 0 K, of 0.00 eV for Hg and −2.24 eV for Rb, in equilibrium with elemental Hg and solid HgS from the Materials Project. Under the conditions that favour it least, it costs 0.61 eV more. Where the energy is below zero, the defect would form until it had moved the Fermi level.", "At a charge of 0 the defect can capture an electron from the conduction-band bottom, which frees 1.86 eV. Its luminescence isn't settled, since its levels aren't, so these numbers are only for information. The atoms then move, by 11.1 amu^½ Å in mass-weighted distance, and give 0.76 eV to phonons, so the emission peaks at 1.10 eV. Of that relaxation, 0.23 eV is the correction for the cell's size, mostly for the ions' polarisation beyond it. The motion and its forces are only those within the cell. By the forces that set off that motion, the phonons' mean energy is 16 meV, and so the Huang–Rhys factor is 49. That makes the band 0.26 eV wide at half its height in the cold, and 0.47 eV at 300 K. The two states' parabolas cross 0.40 eV up, which is the classical barrier to capture without light. Any error in HSE06's gap passes into these energies. This capture is at the level (0/−1), 0.87 eV above the valence-band top and 1.86 eV below the conduction-band bottom. That isn't among the levels above, since the state at a charge of 0 misses being stable by 0.20 eV where it comes nearest. In that state the hole traps itself. 40% of its orbital is on one Hg, with 28% in all on two S nearby. The Hg's 6 bonds to S, of 3.45 to 3.59 Å, change by between −0.64 and +0.56 Å. The Hg moves 0.69 Å relative to those neighbours. Of the atoms that hold it, one Hg and one S close from 3.52 to 2.88 Å.", "At a charge of +1 at least one starting structure didn't settle, or rearranged the whole cell, and is left out.", "These further numbers aren't settled. Another state at a charge of +1 isn't counted, since the whole cell rearranged. If it is counted, then by r²SCAN+rVV10's own states, at +1, 0 and −1, without the trapped one, (+1/−1) lies 1.09 eV above the valence-band top."], "on_the_method": {"known_error": "This sort of defect wasn't checked systematically, but donors' levels deeper than 0.1 eV were 0.4 eV from measured ones on average, and anion vacancies' 0.6 eV; formation energies were 0.5 eV off for Schottky and Frenkel pairs, nearly all in halides, and a like calculation of neutral oxygen vacancies was 0.8 eV off."}}, "run_times": {"this_property": ["Our DFT code, r²SCAN single point, 2 runs (18 atoms): 13 s (24 k-points) and 29 s (80 k-points) on 4 vCPUs (Intel Xeon).", "Our DFT code, r²SCAN single point with band energies, 2 runs (18 atoms, 24 k-points): 11 s (bands at 33 k-points) and 16 s (bands at 59 k-points) on 16 vCPUs (Intel Xeon).", "Our DFT code, r²SCAN single point with band energies (18 atoms, 45 k-points, bands at 4 k-points): 19 s on 4 vCPUs (Intel Xeon).", "Our DFT code, HSE06 single point with band energies (18 atoms, 24 k-points, bands at 2 k-points): 3.3 min on 16 vCPUs (Intel Xeon).", "Our DFT code, r²SCAN DFPT Γ-point phonons, permittivity and Born charges with their ground state (18 atoms, 45 k-points, further k-points of its own for the field's response): 2.4 min on 16 vCPUs (Intel Xeon).", "pydefect, finite-size charge corrections, 19 runs: 2 to 3 s each on 4 vCPUs (AMD EPYC), summing to 44 s.", "Its runs, timed or not, include those on the perfect crystal, and any on an element, but not those behind its hull of competing phases."]}}